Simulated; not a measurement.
{"formula": "Cu(IO3)(OH)", "space_group": "Pnma", "property": "dielectric response", "method": {"name": "r²SCAN+rVV10 finite displacements for the vibrations and the Born charges, by forces and Berry phases, and HSE06 perturbation theory for the electronic permittivity, at 0 K, in its magnetic order", "program": "dft", "known_error": "In our tests of this method on magnetic insulators in which HSE06 gave a value, most of them with a U, the electronic permittivity was typically 5% from the measured one (12 crystals, whose mean errors reached 10%), and the static one typically 7% (15, many measured at room temperature, whose mean errors reached 21%), but no tested crystal was molecular or hydrogen-bonded or was made of layers or chains."}, "notes": ["Perturbation theory here doesn't take r²SCAN with spin, so the electronic permittivity is HSE06's, on the same structure.", "Harmonic stretches of bonds to H lie several per cent above the real ones.", "Any group that turns in the real crystal, and would add to the static permittivity, is held here in one orientation.", "The indices and the reflectance, at normal incidence, hold well below the gap and above the vibrations, and the polarisability is by Clausius and Mossotti's relation. A single permittivity is a mean over directions, and the single index and the reflectance follow from the mean electronic permittivity. The principal indices are listed lowest first, and the birefringence is their spread.", "Tensors have x along a and y in the plane of a and b, and a Born tensor is that of the atom at its site's listed position, with a row for each direction of the field. An element's sites are numbered in the structure's order.", "The listed frequencies are harmonic, at Γ and transverse, with each degenerate set given once. Stability away from Γ wasn't calculated.", "The values leave out spin–orbit coupling.", "The remaining notes are on the crystal's structure and ground state.", "Without a U, the gap in r²SCAN+rVV10 of a compound with moments on an open d shell can be several times too narrow.", "r²SCAN+rVV10 can choose the wrong magnetic order, or give one to a crystal that really has none."], "caution": "The crystal's structure or ground state is in some doubt; see the notes after the results.", "values": {"static_permittivity": 8.7, "electronic_permittivity": 3.88, "ionic_permittivity": 4.82, "refractive_index": 1.97, "principal_refractive_indices": [1.776, 2.06, 2.063], "birefringence": 0.287, "reflectance_below_the_gap": 0.107, "electronic_polarisability_Å3_per_formula_unit": 9.69, "static_permittivity_tensor": [[12.2, 0, 0], [0, 8.59, 0], [0, 0, 5.36]], "electronic_permittivity_tensor": [[4.25, 0, 0], [0, 4.26, 0], [0, 0, 3.15]], "born_charges_e": [{"site": "Cu", "mean": 1.92, "tensor": [[2.44, 0.18, 0.02], [0.55, 2.08, 0.22], [0.02, -0.2, 1.24]]}, {"site": "H", "mean": 0.62, "tensor": [[0.82, 0, -0.74], [0, 0.12, 0], [-0.29, 0, 0.9]]}, {"site": "I", "mean": 4.27, "tensor": [[4.64, 0, 0.31], [0, 5.18, 0], [0.7, 0, 3.01]]}, {"site": "O1", "mean": -1.57, "tensor": [[-1.91, 0, 0.54], [0, -1.49, 0], [0.34, 0, -1.31]]}, {"site": "O2", "mean": -1.59, "tensor": [[-2.48, 0, 0.63], [0, -1.05, 0], [0.06, 0, -1.25]]}, {"site": "O3", "mean": -1.82, "tensor": [[-1.75, -0.3, -0.11], [-0.63, -2.42, -1.1], [0.06, -0.44, -1.3]]}], "infrared_active_frequencies_cm-1": [72, 72, 91, 116, 123, 130, 166, 173, 206, 223, 239, 248, 253, 268, 282, 336, 336, 354, 364, 459, 464, 482, 497, 514, 523, 617, 660, 697, 762, 771, 797, 805, 1025, 3370, 3382], "permittivity_that_each_adds": [0.01, 1.23, 0.16, 0.0, 0.01, 0.01, 0.12, 0.01, 0.25, 0.34, 0.21, 0.0, 0.11, 0.08, 0.16, 0.06, 0.31, 0.09, 0.17, 0.13, 0.07, 0.04, 0.13, 0.12, 0.06, 0.48, 0.04, 0.25, 0.09, 0.02, 0.01, 0.0, 0.01, 0.02, 0.02], "other_optical_frequencies_cm-1": [58, 66, 82, 109, 112, 129, 132, 134, 136, 162, 174, 201, 209, 228, 229, 239, 245, 260, 297, 298, 323, 366, 378, 383, 396, 411, 471, 475, 477, 490, 494, 514, 625, 653, 669, 674, 730, 760, 771, 771, 799, 1024, 1046, 1046, 3372, 3381], "highest_polar_longitudinal_frequency_cm-1": 3410}, "measured": ["Measured: refractive index 2.07 (salesite, at 589 nm, single value)."], "structure": {"cell": {"a": 10.945, "b": 6.753, "c": 4.479}, "sites": [["Cu", "4a", 0, 0, 0], ["H", "4c", -0.0051, 0.25, 0.4107], ["I", "4c", 0.2397, 0.25, 0.0245], ["O", "4c", 0.0254, 0.25, 0.2042], ["O", "4c", 0.3797, 0.25, 0.8098], ["O", "8d", 0.1592, 0.051, 0.8149]], "relaxed_in": "r²SCAN+rVV10", "starting_structure": "a measured one from the Crystallography Open Database"}, "ground_state": {"method": "r²SCAN+rVV10", "program": "dft", "energy_above_hull_meV_per_atom": 0, "magnetic_order": "antiferromagnetic"}, "notes_on_the_results": {"notes": ["Of the 4.82 that the ions add to the mean permittivity, 1.23 comes from the vibration at 72 cm⁻¹ (kinetic energy 70% Cu and 28% O) and 0.48 from that at 617 cm⁻¹ (92% O). The polar vibrations' mean frequency, weighted by what each adds and taken over inverse squares, is 129 cm⁻¹.", "The lowest optical vibration's kinetic energy is 81% Cu and 18% O, and the highest one's 94% H.", "The structure's symmetry forbids piezoelectricity.", "For comparison, the crystal was relaxed again and calculated wholly in PBEsol, with a U of 7 eV on Cu, without dispersion forces. Its volume there is 3.3% larger. Its gap on the k-mesh is then 2.08 eV. That gives a mean electronic permittivity of 4.58 and a static one of 9.60, with the lowest vibration at 37 cm⁻¹. That relaxation, and any run in PBEsol with phonons or Berry phases, count in this record's times, but not in its values.", "The remaining notes are on the crystal's structure and ground state.", "Its cell's c ends 6% shorter than in the measured structure from which it began. The calculation leaves out thermal and zero-point expansion."]}, "run_times": {"this_property": ["r²SCAN+rVV10 finite-difference Γ-point phonons with their ground state (28 atoms, 48 k-points, spin-polarised): 34 min on 16 vCPUs (Intel Xeon).", "r²SCAN+rVV10 single point with Berry-phase polarisation, 26 runs (28 atoms, 105 k-points, spin-polarised): 32 to 77 s each on 16 vCPUs, summing to 19 min.", "HSE06 single point (28 atoms, 12 k-points, spin-polarised): 38 s on 16 vCPUs (AMD EPYC).", "HSE06 DFPT permittivity and Born charges with their ground state (28 atoms, 12 k-points, further k-points of its own for the field's response, spin-polarised): 5.5 min on 32 vCPUs (AMD EPYC).", "PBEsol+U single point, 2 runs (28 atoms, 36 k-points, spin-polarised): 23 to 24 s each on 4 vCPUs (AMD EPYC).", "PBEsol+U search for the lowest filling of the orbitals (28 atoms, 8 k-points, spin-polarised, light settings): 24 s on 4 vCPUs (AMD EPYC).", "PBEsol+U relaxation, 2 runs (28 atoms, spin-polarised): 21 s (120 k-points, 2 steps) and 31 s (36 k-points, 11 steps) on 16 vCPUs (AMD EPYC).", "PBEsol+U single point with band energies, 3 runs (28 atoms, 120 k-points, spin-polarised): from 26 s (bands at 35 k-points) to 41 s (bands at 90 k-points) on 16 vCPUs (AMD EPYC), summing to 98 s.", "PBEsol+U DFPT Γ-point phonons, permittivity and Born charges with their ground state (28 atoms, 48 k-points, further k-points of its own for the field's response, spin-polarised): 3.4 min on 16 vCPUs (AMD EPYC).", "Together these used 19 vCPU-hours."]}}